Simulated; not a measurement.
{"formula": "FeCo3", "space_group": "C2/m", "property": "magnetic ground state among collinear orders", "method": {"name": "r²SCAN", "program": "dft", "known_error": "On metals of V to Ni other than oxides and halides in our tests, it told rightly whether a magnet has a net moment or is an antiferromagnet in 82 of 96, made strong magnets' net moments 14% too large on average, and gave moments to 13 of 22 that have no magnetic order. Its competing phases and elements may have used any of our builds. Put on one zero, their energies agreed within 0.13 meV per atom in nine of ten, but about one magnetic run in fifty ended in another state."}, "notes": ["The moments are spins alone, and a site's is that within a sphere whose radius is about 0.4 of its atom's shortest bond.", "A label such as Co1 counts that element's sites, in the structure's order.", "Moments that are too large can reverse the polarisation's sign, as they do in iron.", "r²SCAN puts the magnetic metals Cr, Fe and Co too low in energy beside many of their compounds, so one that has been made can seem unstable, most of all where that element is among its competing phases.", "In our tests r²SCAN made most magnetic metals' net moments too large, a few by over half. A weak moment can be several times too large, and even a large one may not be real."], "caution": "Some of these results are doubtful; see the notes after them.", "structure": {"cell": {"a": 8.929, "b": 2.809, "c": 7.985, "beta": 116.74}, "sites": [["Fe", "4i", 0.1249, 0, 0.1873], ["Co", "4i", 0.1256, 0, 0.6873], ["Co", "4i", 0.3741, 0, 0.5625], ["Co", "4i", 0.3762, 0, 0.0635]], "relaxed_in": "r²SCAN", "starting_structure": "a calculated one from the Alexandria database"}, "values": {"magnetic_order": "ferromagnetic", "kind_of_order_is_decided_in_this_method": true, "net_moment_μB_per_formula_unit": 8.58, "magnetisation_T": 2.24, "site_moments_μB": {"Fe": 2.99, "Co1": 2.03, "Co2": 2.04, "Co3": 1.99}, "spin_polarisation_at_fermi_level_percent": -63, "list_of_orders": [{"order": "parallel spins", "energy_meV_per_magnetic_atom": 0}, {"order": "spins opposed in all of the Co2–Co2 pairs at 2.43 Å, none of the Co3–Fe pairs at 2.44 Å, none of the Co2–Fe pairs at 2.44 Å and none of the Co1–Co3 pairs at 2.44 Å", "energy_meV_per_magnetic_atom": 133}, {"order": "spins opposed in none of the Co2–Co2 pairs at 2.43 Å, half of the Co3–Fe pairs at 2.44 Å, none of the Co2–Fe pairs at 2.44 Å and none of the Co1–Co3 pairs at 2.44 Å", "energy_meV_per_magnetic_atom": 157}, {"order": "Co opposed to Fe (spins opposed in none of the Co2–Co2 pairs at 2.43 Å, all of the Co3–Fe pairs at 2.44 Å, all of the Co2–Fe pairs at 2.44 Å and none of the Co1–Co3 pairs at 2.44 Å)", "energy_meV_per_magnetic_atom": 425}]}, "ground_state": {"method": "r²SCAN", "program": "dft", "energy_above_hull_meV_per_atom": 10}, "notes_on_the_results": {"notes": ["By their coarse meshes of k-points, the list's energies can be several meV off.", "The polarisation is averaged over about 0.1 eV, and is negative since it favours the minority spin.", "This is the lowest state found from 42 collinear starts. The list's distances and energies, per Fe or Co atom, are from rougher runs with fewer k-points, on the structure relaxed from parallel spins. With the two compared states relaxed and with the full k-points, the best other state lies 121 meV per Fe or Co atom higher. The list leaves out further states, from +218 up."]}}